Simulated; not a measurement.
{"property": "migration barrier of a dopant or an impurity", "host": "WSe2", "host_structure": "bulk 2H", "guest": "O", "defect": "interstitial O", "charge": 0, "unpaired_electrons": 0, "choice_of_charge": "A rough first look in r²SCAN tried the charges +2, 0 and −2, and set aside +2, for which it had no lowest form that held its carriers. This one was taken as the lowest of the rest over part of the gap. It needn't be the stable one at a given Fermi level.", "definition": "The highest point of the lowest path that was found on which the guest can travel without end in at least one direction, counted from the defect's lowest form (a form is a relaxed local minimum), at a fixed charge and spin. As for diffusion in equilibrium, the path needn't pass through that form, though a guest that starts there has to get out of it first. The guest may take a host atom's site while that atom stays beside it (within 3.3 Å for the lowest form, unless the path has a lower one, and about 4.7 Å on the way, or 0.3 Å more in the larger cell). It leaves out the energy to form the defect, and any trapping at others.", "method": "Plane-wave PAW DFT in our DFT code, on the host's measured lattice (Schutte et al., 1987, doi:10.1016/0022-4596(87)90057-0), with the supercell fixed and all atoms free, but for one far atom in each layer, whose two coordinates along the layer were fixed to keep the layers in register. Forms were relaxed from many starts and joined by climbing-image elastic bands, in r²SCAN at 420 eV, in 72 sites with one mean-value k-point. The search then went on from its low forms and hops in 192 sites with one mean-value k-point. In all it took 138 relaxations and 87 bands in r²SCAN. r²SCAN's barrier is from single points on the deciding structures, at 520 eV with 2×2×2 k-points. HSE06's adds to each of those the change from r²SCAN to HSE06 in the 72-site cell, where both relaxed the forms and the bands. HSE06 had no search of its own. The barrier has no spin polarisation. Single points at 420 eV, with the searches' k-points, then tested the lowest form and the highest saddle against r²SCAN's triplet and, if that lay under 2.5 eV above, against a start with opposite spins. Warnings about magnetism can come from those. There is no zero-point, thermal, spin–orbit or added dispersion term.", "known_errors": "Against measured barriers of interstitials, r²SCAN missed 13 in covalent semiconductors, mostly silicon, by 0.11 eV on average (at worst 0.75 too low); 5 of H, Li and He in TiO₂, SnO₂ and In₂O₃ by 0.42 eV on average (at worst 1.15 too low); and 10 loosely measured ones, most in nitrides, by 0.43 eV on average (at worst 1.15 too low). HSE06 did about as well. None was of a halogen or in HfO₂, ZrO₂ or Al₂O₃, and a measured barrier can include trapping or be along a harder direction. The search can miss a lower form or path. A second one, with other random starts and twice the effort, moved 3 of 97 barriers by over 0.1 eV. VASP, on the same structures, came within 0.02 eV of 18 r²SCAN barriers of closed-shell defects in hosts with a gap, on average, and 0.11 at worst.", "migration_barrier_eV": {"r2SCAN": 1.85, "HSE06": 1.78}, "r2SCAN_barrier_is_for_travel": "within the (0 0 1) plane", "directions": {"about": "These are r²SCAN's as relaxed, and those by extent count from form A. Directions and planes are in the conventional cell, and stand for their equivalents, which together may span more dimensions than one path does. All but the lowest had a lighter search, and so are upper bounds.", "r2SCAN_barriers_by_extent_of_travel_eV": {"within the (0 0 1) plane": 1.84, "in all three dimensions": 2.55}}, "path": {"about": "Structures and energies here are r²SCAN's as relaxed, before the final single points, and energies count from form A. A letter stands for all of a form's copies by symmetry, and a hop may be taken either way. Up to five of the lowest forms are listed, with those on the path. Other atoms than those named may lie well off their sites.", "forms": {"A": {"r2SCAN_energy_eV": 0.0, "is": "O between the sites. Nearest to the guest are 3 W at 1.98 Å."}, "B": {"r2SCAN_energy_eV": 1.05, "is": "O between the sites. Nearest to the guest are 1 Se at 1.64 Å."}, "C": {"r2SCAN_energy_eV": 1.28, "is": "O 0.8 Å from a site of Se, with a displaced Se atom 2.3 Å from it. Nearest to the guest are 3 W at 2.07 to 2.10 Å and 1 Se at 2.27 Å."}, "D": {"r2SCAN_energy_eV": 1.53, "is": "O between the sites. Nearest to the guest are 1 Se at 1.72 Å and 1 W at 2.08 Å."}, "E": {"r2SCAN_energy_eV": 1.57, "is": "O 0.8 Å from a site of Se, with a displaced Se atom 1.9 Å from it. Nearest to the guest are 1 Se at 1.92 Å and 3 W at 2.11 Å."}}, "hops": [{"hop": 1, "between": ["B", "B"], "largest_moves": "O by 2.0 Å", "r2SCAN_energies_along_it_eV": [1.05, 1.2, 1.84, 1.21, 1.05], "is_the_highest": true}], "a_sequence_of_hops_that_repeats": [1], "at_the_highest_saddle": "Nearest to the guest are 2 Se at 1.94 Å.", "r2SCAN_top_of_the_lowest_path_found_that_passes_through_A_as_relaxed_eV": 2.48}, "r2SCAN_as_relaxed_by_sites_in_the_supercell_eV": {"72": 1.86, "192": 1.84, "72, for the larger cell's form and saddle": 1.86}, "structures": {"about": "The cells are the host's measured ones. The atoms are those within 4.5 Å of the guest, in Å from it, as r²SCAN relaxed them. The saddle needn't lie beside the lowest form.", "space_group": "P6_3/mmc (194)", "conventional_cell_ang": [[3.282, 0.0, 0.0], [-1.641, 2.842, 0.0], [0.0, 0.0, 12.96]], "supercell_ang": [[13.128, 0.0, 0.0], [-6.564, 11.369, 0.0], [0.0, 0.0, 25.92]], "lowest_form": ["O 0.00 0.00 0.00", "W 1.72 -0.99 0.00", "W -1.71 -0.99 0.00", "W 0.00 1.98 0.00", "Se -1.74 1.01 1.70", "Se 0.00 -2.01 1.70", "Se -1.74 1.01 -1.71", "Se 1.75 1.01 1.70", "Se 0.00 -2.01 -1.71", "Se 1.74 1.01 -1.71", "W 0.00 -3.85 0.00", "W -3.33 1.92 0.00", "W 3.34 1.93 0.00", "Se -3.30 -1.90 1.70", "Se 3.30 -1.90 1.70", "Se -3.30 -1.90 -1.71", "Se 0.00 3.81 1.70", "Se 3.30 -1.90 -1.70", "Se 0.00 3.81 -1.70"], "highest_saddle": ["O 0.00 0.00 0.00", "Se 0.77 -0.44 1.73", "Se -0.77 0.44 -1.73", "Se 2.47 0.45 -1.64", "Se -2.47 -0.45 1.64", "Se 0.84 -2.36 -1.64", "Se -0.84 2.36 1.64", "W 0.86 -0.50 -3.35", "W -0.86 0.50 3.35", "Se 0.83 3.30 -1.60", "Se -0.83 -3.30 1.60", "Se 2.44 2.37 1.61", "Se -2.44 -2.37 -1.61", "W 0.80 -2.39 3.30", "W -0.80 2.39 -3.30", "W 2.47 0.50 3.30", "W -2.47 -0.50 -3.30", "Se 2.44 -3.30 1.60", "Se -2.45 3.30 -1.60", "Se 4.09 -0.46 1.60", "Se -4.09 0.46 -1.60"]}, "warnings_in_any_run_including_those_set_aside": {"cutoff_below_recommended": "The cutoff of 420 eV is below the recommended 500 eV.", "lost_moment": "An atom or the cell lost its initial magnetic moment.", "neb_end_point": "The last end point has a residual force of 0.0661 eV/Å, so the barrier from this end point is underestimated.", "barrier_in_doubt": "The path is highest at an end point, so it has no barrier, to the accuracy of force_tolerance."}, "run_times": ["a first look at one charge, with several r²SCAN relaxations side by side, in our DFT code (73 atoms): 416 s on 16 vCPUs (AMD EPYC).", "a stretch of the search, which is many r²SCAN relaxations and elastic bands, in our DFT code, 3 runs (73 atoms): 5,726 to 6,379 s each on 16 vCPUs (AMD EPYC).", "r²SCAN single point, in our DFT code, 2 runs (73 atoms): 26 to 38 s each on 16 vCPUs (AMD EPYC).", "a stretch of the search, which is many r²SCAN relaxations and elastic bands, in our DFT code (193 atoms): 3,816 s on 32 vCPUs (AMD EPYC).", "r²SCAN single point, at the higher cutoff and on the finer mesh, in our DFT code, 2 runs (193 atoms): 458 to 521 s each on 16 vCPUs (AMD EPYC).", "relaxations in r²SCAN and then in HSE06, in our DFT code (73 atoms): 141 s on 16 vCPUs (AMD EPYC).", "elastic bands in r²SCAN and then in HSE06, with their ends' relaxations, in our DFT code (73 atoms): 666 s on 16 vCPUs (AMD EPYC).", "HSE06 single point, in our DFT code (73 atoms): 135 s on 16 vCPUs (AMD EPYC).", "r²SCAN single points that test a closed shell against spin-polarised states, in our DFT code (193 atoms): 631 s on 32 vCPUs (AMD EPYC).", "r²SCAN and HSE06 single points that test a closed shell against spin-polarised states, in our DFT code, 2 runs (73 atoms): 711 to 735 s each on 16 vCPUs (AMD EPYC)."]}